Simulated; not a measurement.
{"material": "PtSn on GaAs(001)", "family": "metallic compounds on III–V and II–VI semiconductors", "design": {"semiconductor": "GaAs", "face": "(001)", "contact": "PtSn"}, "name": "PtSn on GaAs(001)", "semiconductor": "GaAs", "semiconductor_face": "(001)", "contact": "PtSn", "contact_structure": "relaxed from COD 1539840", "contact_space_group": "P6_3/mmc", "spin": "none, so any magnetic order is left out", "terminating_element": null, "segregated_element": null, "method": "Periodic cells of alternating semiconductor and contact, each with two interfaces and its own orientation of the contact, which takes the strain. The learned potential PET-MAD chose each cell's endings and arrangement. Our DFT code then relaxed all but the semiconductor's middle in r²SCAN (PAW, 480 eV). A barrier joins r²SCAN's Fermi level to the bulk's HSE06 band edges through the electrostatic potential in that middle, with spin–orbit coupling in the valence edge. It and the interface energy are means of the cell's two interfaces. The interface energy is against the bulk semiconductor and the strained contact, whose strain energy is the learned potential's, at the chemical potentials given, which are in the middle of any range that is left free, and against the pure element for any added atoms. That with no reservoir has each cell at the potentials that favour it least, of those that the two crystals allow. A relaxation has settled once its forces are under 0.12 eV/Å and the next step promises under 0.03 eV, or once they are under 0.35 eV/Å and two steps have gained under 0.03 eV.", "check_against_measurements": {"summary": "This method failed its comparison with measurements on such contacts. Against 47 published barriers of cleanly laid contacts on III–V crystals, nearly all pure metals and two on an antimony-covered face, it was 0.30 eV off (root mean square), and 0.19 eV too low on average. The difference between two contacts on one crystal was 0.22 eV off, which is worse than the 0.17 eV of predicting none, though the difference between two semiconductors under one metal did beat that. These compounds, the ordered alloys and interface energies are unchecked. So these values are this method's, and aren't known to be a real contact's.", "properties": {}}, "notes": ["arsenic's chemical potential is against its layers as r²SCAN relaxed them, which lie much further apart than in grey arsenic", "every interface is clean and at 0 K; the search lets the outer 3 to 4 Å of each crystal mix, which for a reactive metal can take up most or all of the contact, as that may be only 11 Å thick", "the search is short and can miss the lowest arrangement, and the barriers have no image lowering or band bending", "the k-mesh is shifted to leave out the zone's centre, so states at a band's very edge aren't sampled; a negative barrier means that the Fermi level lies in the band, and its size is rough", "VASP supplied the band edges' small steps from the k-mesh to the true extrema, and the spin–orbit shift"], "electron_barrier_eV": 0.76, "hole_barrier_eV": 0.47, "hse06_band_gap_eV": 1.23, "interface_energy_J_per_m2": 0.84, "interface_energy_with_no_reservoir_J_per_m2": 1.3, "values_are": "means over the cells", "cells_without_a_result": 0, "barrier_standard_error_eV": 0.1, "barrier_standard_error_is": "from the 0.14 eV by which such a contact's cells usually scatter", "chemical_potentials_against_the_elements_eV": {"Ga": -0.45, "As": -0.45, "Pt": -0.67, "Sn": -0.67}, "cells": [{"contact_face": "(10-11)", "contact_strains_percent": [2.2, -3.1], "area_angstrom2": 80.4, "formula": "As40Ga40Pt27Sn30", "electron_barrier_eV": 0.76, "hole_barrier_eV": 0.46, "interface_energy_J_per_m2": 0.94, "rough_electron_barriers_at_the_semiconductors_upper_and_lower_faces_from_the_field_in_its_middle_eV": [0.91, 0.61], "k_mesh": [4, 4, 1], "largest_force_eV_per_angstrom": 0.057, "relaxation_settled": true, "thickest_mixed_layer_angstrom": 0.0, "contact_atoms": 57, "contact_atoms_over_3.6_angstrom_from_the_semiconductors": 39, "structure_from_the_learned_potential": {"lattice_angstrom": [[4.01, 8.019, 0.0], [-8.019, 4.01, 0.0], [-1.154, -2.79, 37.834]], "species": ["Pt", "Pt", "Pt", "Sn", "Sn", "Sn", "Pt", "Pt", "Pt", "Sn", "Sn", "Sn", "Pt", "Pt", "Sn", "Sn", "Sn", "Pt", "As", "As", "As", "As", "As", "Ga", "Ga", "Ga", "Ga", "Ga", "As", "As", "As", "As", "As", "Ga", "Ga", "Ga", "Ga", "Ga", "As", "As", "As", "As", "As", "Ga", "Ga", "Ga", "Ga", "Ga", "As", "As", "As", "As", "As", "Ga", "Ga", "Ga", "Ga", "Ga", "As", "As", "As", "As", "As", "Ga", "Ga", "Ga", "Ga", "Ga", "As", "As", "As", "As", "As", "Ga", "Ga", "Ga", "Ga", "Ga", "As", "As", "As", "As", "As", "Ga", "Ga", "Ga", "Ga", "Ga", "As", "As", "As", "As", "As", "Ga", "Ga", "Ga", "Ga", "Ga", "Pt", "Sn", "Sn", "Sn", "Pt", "Pt", "Sn", "Sn", "Sn", "Pt", "Pt", "Pt", "Sn", "Sn", "Sn", "Pt", "Pt", "Pt", "Sn", "Sn", "Sn", "Pt", "Pt", "Pt", "Sn", "Sn", "Sn", "Pt", "Pt", "Pt", "Sn", "Sn", "Sn", "Pt", "Pt", "Pt", "Sn", "Sn", "Sn"], "cartesian_positions_angstrom": [[1.961, 6.134, -16.725], [-2.041, 4.768, -16.662], [-6.071, 3.477, -16.654], [-0.612, 7.155, -16.358], [-0.591, 0.486, -16.292], [-4.612, 5.824, -16.33], [-1.357, 9.428, -15.003], [-5.383, 8.097, -15.003], [-1.282, 2.681, -14.846], [1.875, 6.472, -14.107], [-2.152, 5.075, -14.015], [-6.076, 3.806, -13.976], [-0.616, 7.236, -13.49], [-4.603, 5.991, -13.46], [0.848, 9.517, -13.365], [-3.19, 8.318, -13.333], [0.748, 3.284, -13.165], [3.45, 8.302, -13.084], [-0.034, 5.716, -11.626], [-4.014, 10.326, -11.603], [-4.065, 5.256, -11.206], [-0.004, 1.781, -11.155], [-3.966, 2.75, -11.129], [1.966, 6.04, -10.149], [-1.934, 5.88, -10.025], [-2.081, 10.187, -9.976], [-6.024, 5.819, -9.78], [-1.989, 2.154, -9.772], [-2.021, 8.019, -8.733], [-5.984, 8.022, -8.646], [1.96, 8.004, -8.597], [-1.939, 4.087, -8.352], [-6.046, 3.935, -8.303], [-3.989, 8.023, -7.195], [-0.044, 8.011, -7.182], [0.106, 4.03, -7.06], [3.908, 7.998, -7.044], [-3.983, 4.003, -6.983], [-4.008, 1.955, -5.672], [-4.008, 6.058, -5.679], [-4.022, 9.983, -5.683], [0.0, 2.008, -5.669], [0.011, 6.044, -5.684], [2.005, 6.015, -4.253], [-2.005, 2.005, -4.253], [-2.005, 6.015, -4.253], [-2.005, 10.024, -4.253], [-6.015, 6.015, -4.253], [2.005, 8.019, -2.835], [-2.005, 4.01, -2.835], [-2.005, 8.019, -2.835], [-6.015, 4.01, -2.835], [2.005, 4.01, -2.835], [-4.01, 8.019, -1.418], [4.01, 8.019, -1.418], [0.0, 4.01, -1.418], [0.0, 8.019, -1.418], [-4.01, 4.01, -1.418], [-4.01, 10.024, 0.0], [0.0, 2.005, 0.0], [0.0, 6.015, 0.0], [-4.01, 2.005, 0.0], [-4.01, 6.015, 0.0], [-2.005, 6.015, 1.418], [-2.005, 10.024, 1.418], [-6.015, 6.015, 1.418], [2.005, 6.015, 1.418], [-2.005, 2.005, 1.418], [-2.005, 8.019, 2.835], [-6.015, 4.01, 2.835], [2.005, 4.01, 2.835], [2.005, 8.019, 2.835], [-2.005, 4.01, 2.835], [0.0, 4.01, 4.253], [0.0, 8.019, 4.253], [-4.01, 4.01, 4.253], [-4.01, 8.019, 4.253], [0.0, 0.0, 4.253], [-0.012, 6.017, 5.648], [-3.959, 2.01, 5.707], [-4.091, 5.999, 5.655], [-3.972, 10.041, 5.652], [0.001, 1.992, 5.707], [-2.08, 5.974, 6.987], [2.03, 6.055, 7.021], [-1.968, 10.092, 7.098], [-6.044, 5.998, 7.182], [-1.96, 1.98, 7.194], [-2.025, 7.987, 8.353], [1.967, 4.099, 8.465], [-1.939, 4.073, 8.531], [2.042, 7.936, 8.601], [-6.041, 4.001, 8.699], [-0.092, 7.318, 9.695], [-3.988, 8.355, 9.744], [0.057, 4.822, 9.886], [-3.91, 3.8, 9.934], [-4.043, 11.629, 10.247], [-3.58, 9.651, 11.87], [-0.878, 1.724, 11.891], [-0.924, 8.561, 11.908], [-4.926, 7.071, 11.962], [-3.484, 2.85, 12.12], [0.45, 4.081, 12.205], [1.923, 6.288, 12.554], [-1.999, 5.029, 12.534], [-5.978, 3.65, 12.61], [-2.737, 7.393, 13.561], [1.259, 8.672, 13.63], [-6.74, 5.972, 13.696], [-3.506, 9.612, 14.876], [-3.482, 2.904, 14.965], [0.513, 4.237, 14.996], [1.965, 6.578, 15.258], [-2.045, 5.258, 15.238], [-6.034, 3.894, 15.296], [-4.569, 6.219, 15.398], [-0.588, 7.55, 15.381], [-0.586, 0.858, 15.389], [-1.336, 9.759, 16.709], [-1.341, 3.095, 16.715], [-5.324, 8.442, 16.706], [-2.079, 5.342, 18.032], [1.936, 6.668, 18.039], [-6.082, 3.996, 18.046], [-0.613, 7.635, 18.219], [-0.615, 0.949, 18.207], [-4.623, 6.302, 18.222], [-3.162, 8.606, 18.407], [-3.169, 1.914, 18.4], [0.845, 3.265, 18.375], [-3.918, 4.158, 19.735], [0.092, 5.513, 19.731], [-3.91, 10.854, 19.731], [-0.638, 7.726, 21.075], [-0.664, 1.034, 21.053], [-4.664, 6.391, 21.059]]}, "structure_relaxed_in_r2scan": {"lattice_angstrom": [[4.01, 8.019, 0.0], [-8.019, 4.01, 0.0], [-1.178, -2.797, 37.809]], "species": ["Pt", "Pt", "Pt", "Sn", "Sn", "Sn", "Pt", "Pt", "Pt", "Sn", "Sn", "Sn", "Pt", "Pt", "Sn", "Sn", "Sn", "Pt", "As", "As", "As", "As", "As", "Ga", "Ga", "Ga", "Ga", "Ga", "As", "As", "As", "As", "As", "Ga", "Ga", "Ga", "Ga", "Ga", "As", "As", "As", "As", "As", "Ga", "Ga", "Ga", "Ga", "Ga", "As", "As", "As", "As", "As", "Ga", "Ga", "Ga", "Ga", "Ga", "As", "As", "As", "As", "As", "Ga", "Ga", "Ga", "Ga", "Ga", "As", "As", "As", "As", "As", "Ga", "Ga", "Ga", "Ga", "Ga", "As", "As", "As", "As", "As", "Ga", "Ga", "Ga", "Ga", "Ga", "As", "As", "As", "As", "As", "Ga", "Ga", "Ga", "Ga", "Ga", "Pt", "Sn", "Sn", "Sn", "Pt", "Pt", "Sn", "Sn", "Sn", "Pt", "Pt", "Pt", "Sn", "Sn", "Sn", "Pt", "Pt", "Pt", "Sn", "Sn", "Sn", "Pt", "Pt", "Pt", "Sn", "Sn", "Sn", "Pt", "Pt", "Pt", "Sn", "Sn", "Sn", "Pt", "Pt", "Pt", "Sn", "Sn", "Sn"], "cartesian_positions_angstrom": [[1.966, 6.124, -16.73], [-2.028, 4.758, -16.678], [-6.07, 3.468, -16.659], [-0.603, 7.143, -16.345], [-0.574, 0.488, -16.297], [-4.599, 5.828, -16.322], [-1.35, 9.439, -14.988], [-5.393, 8.102, -14.974], [-1.236, 2.671, -14.831], [1.882, 6.469, -14.104], [-2.136, 5.054, -14.029], [-6.085, 3.824, -13.991], [-0.613, 7.227, -13.493], [-4.581, 5.969, -13.474], [0.85, 9.526, -13.37], [-3.19, 8.311, -13.325], [0.751, 3.329, -13.122], [3.454, 8.298, -13.056], [-0.062, 5.715, -11.593], [-4.014, 10.302, -11.59], [-4.074, 5.27, -11.189], [0.006, 1.798, -11.14], [-3.959, 2.757, -11.126], [1.958, 6.042, -10.146], [-1.959, 5.888, -10.006], [-2.078, 10.188, -9.976], [-6.02, 5.827, -9.76], [-1.992, 2.154, -9.765], [-2.029, 8.028, -8.713], [-5.988, 8.03, -8.63], [1.96, 8.009, -8.587], [-1.946, 4.09, -8.337], [-6.048, 3.933, -8.29], [-3.992, 8.026, -7.19], [-0.048, 8.013, -7.18], [0.105, 4.031, -7.06], [3.905, 7.998, -7.042], [-3.988, 4.001, -6.979], [-4.008, 1.954, -5.667], [-4.009, 6.06, -5.676], [-4.025, 9.985, -5.677], [-0.0, 2.009, -5.666], [0.009, 6.046, -5.68], [2.005, 6.015, -4.253], [-2.005, 2.005, -4.253], [-2.005, 6.015, -4.253], [-2.005, 10.024, -4.253], [-6.015, 6.015, -4.253], [2.005, 8.019, -2.835], [-2.005, 4.01, -2.835], [-2.005, 8.019, -2.835], [-6.015, 4.01, -2.835], [2.005, 4.01, -2.835], [-4.01, 8.019, -1.418], [4.01, 8.019, -1.418], [0.0, 4.01, -1.418], [0.0, 8.019, -1.418], [-4.01, 4.01, -1.418], [-4.01, 10.024, 0.0], [0.0, 2.005, 0.0], [0.0, 6.015, 0.0], [-4.01, 2.005, 0.0], [-4.01, 6.015, 0.0], [-2.005, 6.015, 1.418], [-2.005, 10.024, 1.418], [-6.015, 6.015, 1.418], [2.005, 6.015, 1.418], [-2.005, 2.005, 1.418], [-2.005, 8.019, 2.835], [-6.015, 4.01, 2.835], [2.005, 4.01, 2.835], [2.005, 8.019, 2.835], [-2.005, 4.01, 2.835], [0.0, 4.01, 4.253], [0.0, 8.019, 4.253], [-4.01, 4.01, 4.253], [-4.01, 8.019, 4.253], [0.0, 0.0, 4.253], [-0.016, 6.02, 5.645], [-3.958, 2.011, 5.703], [-4.093, 6.0, 5.652], [-3.973, 10.042, 5.65], [0.006, 1.996, 5.698], [-2.082, 5.976, 6.99], [2.025, 6.054, 7.02], [-1.971, 10.084, 7.095], [-6.041, 6.0, 7.179], [-1.954, 1.977, 7.186], [-2.029, 7.992, 8.359], [1.976, 4.093, 8.456], [-1.932, 4.065, 8.521], [2.049, 7.948, 8.601], [-6.042, 3.997, 8.685], [-0.081, 7.301, 9.685], [-3.987, 8.365, 9.744], [0.058, 4.819, 9.88], [-3.908, 3.777, 9.927], [-4.035, 11.634, 10.243], [-3.583, 9.647, 11.875], [-0.872, 1.746, 11.882], [-0.913, 8.557, 11.909], [-4.905, 7.027, 11.938], [-3.481, 2.854, 12.133], [0.46, 4.097, 12.223], [1.932, 6.263, 12.565], [-1.987, 5.033, 12.512], [-5.972, 3.643, 12.594], [-2.729, 7.391, 13.555], [1.274, 8.668, 13.617], [-6.72, 5.974, 13.666], [-3.518, 9.603, 14.867], [-3.492, 2.892, 14.973], [0.513, 4.225, 15.002], [1.965, 6.583, 15.269], [-2.042, 5.245, 15.222], [-6.03, 3.892, 15.286], [-4.56, 6.212, 15.384], [-0.583, 7.538, 15.374], [-0.573, 0.857, 15.391], [-1.363, 9.747, 16.687], [-1.345, 3.1, 16.7], [-5.33, 8.431, 16.684], [-2.084, 5.332, 18.05], [1.934, 6.651, 18.048], [-6.091, 4.002, 18.038], [-0.616, 7.63, 18.211], [-0.631, 0.941, 18.193], [-4.619, 6.307, 18.228], [-3.172, 8.605, 18.38], [-3.182, 1.911, 18.36], [0.842, 3.253, 18.348], [-3.932, 4.151, 19.748], [0.088, 5.51, 19.751], [-3.907, 10.854, 19.724], [-0.665, 7.738, 21.051], [-0.681, 1.033, 21.038], [-4.691, 6.39, 21.046]]}}, {"contact_face": "(10-10)", "contact_strains_percent": [3.5, 2.8], "area_angstrom2": 96.5, "formula": "As42Ga49Pt40Sn32", "electron_barrier_eV": 0.75, "hole_barrier_eV": 0.48, "interface_energy_J_per_m2": 0.74, "k_mesh": [6, 2, 1], "largest_force_eV_per_angstrom": 0.077, "relaxation_settled": true, "thickest_mixed_layer_angstrom": 0.0, "contact_atoms": 72, "contact_atoms_over_3.6_angstrom_from_the_semiconductors": 46, "structure_from_the_learned_potential": {"lattice_angstrom": [[4.01, 4.01, 0.0], [-12.029, 12.029, 0.0], [-3.942, 3.88, 36.664]], "species": ["Sn", "Sn", "Sn", "Sn", "Sn", "Sn", "Sn", "Sn", "Pt", "Pt", "Pt", "Pt", "Pt", "Pt", "Pt", "Pt", "Ga", "Ga", "Ga", "Ga", "Ga", "Ga", "As", "As", "As", "As", "As", "As", "Ga", "Ga", "Ga", "Ga", "Ga", "Ga", "As", "As", "As", "As", "As", "As", "Ga", "Ga", "Ga", "Ga", "Ga", "Ga", "As", "As", "As", "As", "As", "As", "Ga", "Ga", "Ga", "Ga", "Ga", "Ga", "As", "As", "As", "As", "As", "As", "Ga", "Ga", "Ga", "Ga", "Ga", "Ga", "As", "As", "As", "As", "As", "As", "Ga", "Ga", "Ga", "Ga", "Ga", "Ga", "As", "As", "As", "As", "As", "As", "Ga", "Ga", "Ga", "Ga", "Ga", "Ga", "As", "As", "As", "As", "As", "As", "Ga", "Ga", "Ga", "Ga", "Ga", "Ga", "Ga", "Pt", "Pt", "Pt", "Pt", "Pt", "Pt", "Pt", "Pt", "Sn", "Sn", "Sn", "Sn", "Sn", "Sn", "Sn", "Sn", "Pt", "Pt", "Pt", "Pt", "Pt", "Pt", "Pt", "Pt", "Sn", "Sn", "Sn", "Sn", "Sn", "Sn", "Sn", "Sn", "Pt", "Pt", "Pt", "Pt", "Pt", "Pt", "Pt", "Pt", "Sn", "Sn", "Sn", "Sn", "Sn", "Sn", "Sn", "Sn", "Pt", "Pt", "Pt", "Pt", "Pt", "Pt", "Pt", "Pt"], "cartesian_positions_angstrom": [[-4.202, 8.247, -13.841], [1.868, 2.292, -13.753], [-7.098, 11.373, -13.74], [-1.263, 5.183, -13.649], [-10.698, 10.824, -12.476], [-1.664, 1.791, -12.427], [-4.613, 4.689, -12.426], [-7.713, 7.8, -12.432], [-3.343, 9.324, -11.495], [-5.045, 7.138, -11.465], [-8.161, 10.284, -11.445], [-0.178, 6.26, -11.431], [2.889, 3.284, -11.417], [0.838, 1.357, -11.44], [-6.301, 12.331, -11.241], [-2.061, 4.187, -11.112], [-8.797, 12.82, -10.777], [0.486, 3.858, -10.777], [-2.607, 6.748, -10.671], [-5.758, 9.712, -10.575], [-2.122, 10.044, -9.465], [-9.576, 9.945, -9.416], [-2.05, 3.324, -8.679], [1.968, 4.706, -8.645], [-9.994, 12.145, -8.559], [-5.965, 11.752, -8.501], [-6.001, 8.193, -8.441], [-2.023, 7.867, -8.46], [-0.024, 3.995, -7.223], [3.949, 4.117, -7.146], [-3.964, 3.854, -7.12], [-7.998, 12.061, -7.093], [-8.004, 8.042, -7.032], [-4.008, 7.992, -7.027], [-8.025, 10.059, -5.646], [-8.025, 14.094, -5.728], [-3.997, 5.928, -5.706], [-3.999, 10.02, -5.643], [0.029, 2.055, -5.688], [-0.033, 5.925, -5.662], [-6.015, 6.015, -4.253], [-6.015, 10.024, -4.253], [-2.005, 2.005, -4.253], [-2.005, 6.015, -4.253], [-10.024, 10.024, -4.253], [-10.024, 14.034, -4.253], [-6.015, 8.019, -2.835], [-6.015, 12.029, -2.835], [-2.005, 4.01, -2.835], [-2.005, 8.019, -2.835], [-10.024, 12.029, -2.835], [2.005, 4.01, -2.835], [-4.01, 4.01, -1.418], [-4.01, 8.019, -1.418], [0.0, 0.0, -1.418], [0.0, 4.01, -1.418], [-8.019, 8.019, -1.418], [-8.019, 12.029, -1.418], [-4.01, 6.015, 0.0], [-4.01, 10.024, 0.0], [0.0, 2.005, 0.0], [0.0, 6.015, 0.0], [-8.019, 10.024, 0.0], [-8.019, 14.034, 0.0], [-2.005, 2.005, 1.418], [-2.005, 6.015, 1.418], [-10.024, 10.024, 1.418], [2.005, 2.005, 1.418], [-6.015, 6.015, 1.418], [-6.015, 10.024, 1.418], [-2.005, 4.01, 2.835], [-2.005, 8.019, 2.835], [-10.024, 12.029, 2.835], [2.005, 4.01, 2.835], [-6.015, 8.019, 2.835], [-6.015, 12.029, 2.835], [0.0, 0.0, 4.253], [0.0, 4.01, 4.253], [-8.019, 8.019, 4.253], [-8.019, 12.029, 4.253], [-4.01, 4.01, 4.253], [-4.01, 8.019, 4.253], [-0.024, 2.01, 5.645], [-0.017, 6.004, 5.711], [-8.011, 10.043, 5.654], [-8.027, 14.024, 5.648], [-4.02, 6.02, 5.72], [-3.96, 10.011, 5.677], [-10.028, 10.039, 7.051], [-10.049, 14.026, 7.047], [-5.984, 10.052, 7.049], [2.005, 5.982, 7.106], [-2.025, 6.034, 7.16], [-1.985, 10.014, 7.197], [-10.196, 12.029, 8.468], [-5.875, 12.066, 8.478], [-6.388, 8.096, 8.52], [2.358, 3.961, 8.515], [-2.041, 3.951, 8.59], [-1.974, 8.008, 8.746], [0.172, 3.546, 9.442], [-4.22, 8.566, 9.477], [-8.04, 12.11, 9.502], [-11.563, 11.729, 10.651], [-4.655, 12.551, 10.691], [-2.602, 2.783, 10.834], [-5.56, 5.573, 10.956], [-6.088, 8.065, 11.225], [1.861, 4.271, 11.235], [-1.069, 7.145, 11.489], [-4.051, 10.112, 11.469], [-0.098, 2.122, 11.485], [-3.119, 5.174, 11.591], [-9.006, 10.994, 11.536], [-7.188, 13.302, 11.534], [-9.657, 13.691, 12.486], [-6.538, 10.609, 12.5], [-0.577, 4.67, 12.556], [-3.599, 7.638, 12.595], [-7.029, 7.229, 13.778], [2.825, 5.058, 13.778], [-0.116, 8.113, 13.864], [-10.109, 10.154, 13.902], [-8.633, 14.636, 14.886], [0.389, 5.62, 14.941], [-2.608, 8.68, 14.929], [-5.579, 11.651, 14.894], [-10.651, 12.661, 14.883], [-1.601, 3.603, 14.898], [-4.594, 6.644, 14.94], [-7.589, 9.67, 14.9], [-8.116, 12.155, 15.996], [0.902, 3.12, 16.006], [-2.101, 6.137, 16.028], [-5.105, 9.152, 16.026], [-11.626, 11.649, 17.26], [-2.596, 2.643, 17.286], [-5.612, 5.644, 17.301], [-8.612, 8.646, 17.271], [1.908, 4.136, 18.363], [-1.099, 7.15, 18.386], [-4.11, 10.154, 18.386], [-7.116, 13.156, 18.364], [-0.094, 2.127, 18.366], [-3.105, 5.146, 18.387], [-6.113, 8.148, 18.388], [-9.12, 11.149, 18.364], [-9.619, 13.657, 19.463], [-0.594, 4.634, 19.462], [-3.601, 7.657, 19.492], [-6.618, 10.653, 19.476], [-1.098, 1.139, 20.73], [-4.113, 4.155, 20.748], [-7.118, 7.131, 20.749], [-10.12, 10.142, 20.734], [0.42, 5.676, 21.811], [-2.639, 8.668, 21.877], [-5.616, 11.618, 21.848], [-8.595, 14.668, 21.826], [-1.57, 3.654, 21.837], [-4.61, 6.63, 21.849], [-7.64, 9.618, 21.838], [-10.64, 12.683, 21.835]]}, "structure_relaxed_in_r2scan": {"lattice_angstrom": [[4.01, 4.01, 0.0], [-12.029, 12.029, 0.0], [-3.933, 3.875, 36.632]], "species": ["Sn", "Sn", "Sn", "Sn", "Sn", "Sn", "Sn", "Sn", "Pt", "Pt", "Pt", "Pt", "Pt", "Pt", "Pt", "Pt", "Ga", "Ga", "Ga", "Ga", "Ga", "Ga", "As", "As", "As", "As", "As", "As", "Ga", "Ga", "Ga", "Ga", "Ga", "Ga", "As", "As", "As", "As", "As", "As", "Ga", "Ga", "Ga", "Ga", "Ga", "Ga", "As", "As", "As", "As", "As", "As", "Ga", "Ga", "Ga", "Ga", "Ga", "Ga", "As", "As", "As", "As", "As", "As", "Ga", "Ga", "Ga", "Ga", "Ga", "Ga", "As", "As", "As", "As", "As", "As", "Ga", "Ga", "Ga", "Ga", "Ga", "Ga", "As", "As", "As", "As", "As", "As", "Ga", "Ga", "Ga", "Ga", "Ga", "Ga", "As", "As", "As", "As", "As", "As", "Ga", "Ga", "Ga", "Ga", "Ga", "Ga", "Ga", "Pt", "Pt", "Pt", "Pt", "Pt", "Pt", "Pt", "Pt", "Sn", "Sn", "Sn", "Sn", "Sn", "Sn", "Sn", "Sn", "Pt", "Pt", "Pt", "Pt", "Pt", "Pt", "Pt", "Pt", "Sn", "Sn", "Sn", "Sn", "Sn", "Sn", "Sn", "Sn", "Pt", "Pt", "Pt", "Pt", "Pt", "Pt", "Pt", "Pt", "Sn", "Sn", "Sn", "Sn", "Sn", "Sn", "Sn", "Sn", "Pt", "Pt", "Pt", "Pt", "Pt", "Pt", "Pt", "Pt"], "cartesian_positions_angstrom": [[-4.221, 8.24, -13.829], [1.876, 2.306, -13.77], [-7.088, 11.402, -13.73], [-1.288, 5.16, -13.646], [-10.698, 10.844, -12.466], [-1.695, 1.78, -12.443], [-4.625, 4.681, -12.402], [-7.703, 7.826, -12.399], [-3.43, 9.382, -11.479], [-4.968, 7.096, -11.417], [-8.153, 10.272, -11.435], [-0.194, 6.253, -11.446], [2.898, 3.272, -11.434], [0.792, 1.388, -11.484], [-6.375, 12.4, -11.216], [-2.06, 4.144, -11.092], [-8.854, 12.818, -10.779], [0.481, 3.86, -10.794], [-2.581, 6.71, -10.667], [-5.775, 9.766, -10.535], [-2.116, 10.018, -9.491], [-9.617, 9.97, -9.416], [-2.026, 3.312, -8.649], [1.956, 4.709, -8.612], [-9.974, 12.158, -8.514], [-5.971, 11.766, -8.483], [-5.993, 8.184, -8.458], [-2.02, 7.848, -8.456], [-0.018, 4.001, -7.19], [3.944, 4.119, -7.144], [-3.948, 3.866, -7.121], [-7.993, 12.053, -7.066], [-7.998, 8.037, -7.047], [-4.003, 7.994, -7.032], [-8.022, 10.048, -5.641], [-8.022, 14.103, -5.715], [-4.001, 5.93, -5.702], [-3.997, 10.021, -5.646], [0.029, 2.053, -5.672], [-0.035, 5.94, -5.649], [-6.015, 6.015, -4.253], [-6.015, 10.024, -4.253], [-2.005, 2.005, -4.253], [-2.005, 6.015, -4.253], [-10.024, 10.024, -4.253], [-10.024, 14.034, -4.253], [-6.015, 8.019, -2.835], [-6.015, 12.029, -2.835], [-2.005, 4.01, -2.835], [-2.005, 8.019, -2.835], [-10.024, 12.029, -2.835], [2.005, 4.01, -2.835], [-4.01, 4.01, -1.418], [-4.01, 8.019, -1.418], [0.0, 0.0, -1.418], [0.0, 4.01, -1.418], [-8.019, 8.019, -1.418], [-8.019, 12.029, -1.418], [-4.01, 6.015, 0.0], [-4.01, 10.024, 0.0], [0.0, 2.005, 0.0], [0.0, 6.015, 0.0], [-8.019, 10.024, 0.0], [-8.019, 14.034, 0.0], [-2.005, 2.005, 1.418], [-2.005, 6.015, 1.418], [-10.024, 10.024, 1.418], [2.005, 2.005, 1.418], [-6.015, 6.015, 1.418], [-6.015, 10.024, 1.418], [-2.005, 4.01, 2.835], [-2.005, 8.019, 2.835], [-10.024, 12.029, 2.835], [2.005, 4.01, 2.835], [-6.015, 8.019, 2.835], [-6.015, 12.029, 2.835], [0.0, 0.0, 4.253], [0.0, 4.01, 4.253], [-8.019, 8.019, 4.253], [-8.019, 12.029, 4.253], [-4.01, 4.01, 4.253], [-4.01, 8.019, 4.253], [-0.018, 2.011, 5.644], [-0.023, 6.008, 5.703], [-8.014, 10.048, 5.655], [-8.03, 14.022, 5.655], [-4.01, 6.028, 5.704], [-3.986, 10.024, 5.651], [-10.029, 10.048, 7.06], [-10.051, 14.028, 7.065], [-5.99, 10.063, 7.059], [2.004, 5.989, 7.092], [-2.021, 6.039, 7.165], [-2.008, 10.062, 7.131], [-10.19, 12.033, 8.495], [-5.877, 12.075, 8.486], [-6.382, 8.102, 8.49], [2.329, 3.973, 8.501], [-2.066, 3.951, 8.574], [-1.993, 8.093, 8.649], [0.138, 3.575, 9.454], [-4.214, 8.551, 9.474], [-8.03, 12.097, 9.552], [-11.585, 11.734, 10.652], [-4.633, 12.496, 10.692], [-2.603, 2.791, 10.864], [-5.562, 5.469, 10.917], [-6.034, 7.968, 11.2], [1.823, 4.299, 11.215], [-1.033, 7.08, 11.607], [-4.053, 10.082, 11.484], [-0.087, 2.104, 11.491], [-3.131, 5.173, 11.649], [-8.941, 10.879, 11.522], [-7.238, 13.37, 11.542], [-9.676, 13.667, 12.474], [-6.507, 10.595, 12.479], [-0.57, 4.616, 12.576], [-3.596, 7.629, 12.605], [-6.989, 7.239, 13.775], [2.801, 5.026, 13.781], [-0.104, 8.118, 13.924], [-10.097, 10.149, 13.914], [-8.612, 14.615, 14.877], [0.389, 5.618, 14.957], [-2.62, 8.701, 14.907], [-5.568, 11.637, 14.868], [-10.652, 12.661, 14.868], [-1.578, 3.574, 14.891], [-4.572, 6.633, 14.957], [-7.589, 9.669, 14.887], [-8.11, 12.146, 15.983], [0.917, 3.101, 16.003], [-2.09, 6.133, 16.015], [-5.102, 9.159, 16.024], [-11.625, 11.646, 17.254], [-2.59, 2.635, 17.293], [-5.626, 5.633, 17.299], [-8.606, 8.641, 17.26], [1.913, 4.132, 18.358], [-1.1, 7.146, 18.384], [-4.114, 10.152, 18.388], [-7.112, 13.151, 18.362], [-0.087, 2.122, 18.365], [-3.106, 5.142, 18.372], [-6.112, 8.134, 18.379], [-9.116, 11.147, 18.357], [-9.612, 13.659, 19.46], [-0.593, 4.628, 19.443], [-3.609, 7.653, 19.465], [-6.622, 10.637, 19.465], [-1.088, 1.126, 20.716], [-4.104, 4.152, 20.744], [-7.13, 7.128, 20.746], [-10.114, 10.153, 20.73], [0.425, 5.676, 21.789], [-2.647, 8.667, 21.85], [-5.618, 11.62, 21.844], [-8.574, 14.652, 21.833], [-1.552, 3.643, 21.838], [-4.596, 6.616, 21.829], [-7.643, 9.621, 21.839], [-10.651, 12.695, 21.835]]}}], "notes_on_the_results": {"notes": ["the search could add or remove atoms at the chemical potentials given, as if from a reservoir, and the interface energy includes what that gained; had the two crystals been their only source, with pure elements left over, the same cells would give 1.30 J/m², or less if those elements reacted in turn", "the calculated gap is 0.2 to 0.4 eV narrower than the measured one"]}, "run_times": ["structure search with the learned potential PET-MAD, 2 runs (137 to 163 atoms): 672 to 882 s each on 16 vCPUs (AMD EPYC).", "r²SCAN relaxation in our DFT code, 2 runs (137 to 163 atoms): 211 to 551 s each on 16 vCPUs (AMD EPYC).", "r²SCAN single point in our DFT code (137 atoms): 278 s on 60 vCPUs (AMD EPYC).", "r²SCAN single point in our DFT code (163 atoms): 228 s on 60 vCPUs (Intel Xeon)."]}